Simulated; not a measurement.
{"formula": "C4H6CdO6", "space_group": "P-1", "property": "Bader charges", "method": {"name": "r²SCAN+rVV10, with Bader's analysis of the density", "program": "our DFT code", "known_error": "In our tests on over 100 crystals, our DFT code's and VASP's mean charges of an element differed by 0.01 e in the median, and by about 0.3 e at most, in perchlorates, where our DFT code's match a calculation with all the electrons."}, "notes": ["Sites are numbered by element in the order of the structure's list, and are given only where an element's atoms differ by 0.05 e or more.", "A Bader charge is not an oxidation state: in a salt it's usually smaller, and in an alloy it also counts how the atoms share the space.", "Our own script averages the atoms' charges, and gives any maximum of the density on a bond between two like atoms of a non-metal or metalloid to those atoms.", "The remaining notes are on the crystal's structure and ground state.", "The gap in r²SCAN+rVV10 is typically 20 to 30% too narrow, by our tests."], "structure": {"cell": {"a": 6.531, "b": 7.634, "c": 7.623, "alpha": 69.29, "beta": 90.03, "gamma": 68.73}, "sites": [["Cd", "2i", 0.1564, 0.3216, 0.3915], ["H", "2i", 0.146, 0.7795, 0.028], ["H", "2i", 0.167, 0.7858, 0.7227], ["H", "2i", 0.2385, 0.5496, 0.8503], ["H", "2i", 0.4342, 0.832, 0.4088], ["H", "2i", 0.4224, 0.6433, 0.5741], ["H", "2i", 0.4869, 0.2046, 0.8526], ["C", "2i", 0.0344, 0.9044, 0.0619], ["C", "2i", 0.0438, 0.1528, 0.7521], ["C", "2i", 0.3551, 0.1883, 0.1188], ["C", "2i", 0.4658, 0.0989, 0.9834], ["O", "2i", -0.0176, 0.6616, 0.3302], ["O", "2i", 0.1376, 0.0263, 0.6789], ["O", "2i", 0.1884, 0.652, 0.7189], ["O", "2i", 0.2906, 0.3777, 0.0749], ["O", "2i", 0.324, 0.0755, 0.2756], ["O", "2i", 0.48, 0.3128, 0.5129]], "relaxed_in": "r²SCAN+rVV10", "starting_structure": "a measured one from the Crystallography Open Database"}, "values": {"mean_charges_e": {"Cd": 1.42, "H": 0.46, "C": 0.83, "O": -1.25}, "charges_of_unlike_sites_e": {"H1": 0.09, "H2": 0.65, "H3": 0.65, "H4": 0.65, "H5": 0.63, "H6": 0.11, "C1": -0.02, "C2": 1.7, "C3": 1.69, "C4": -0.03}, "mean_basin_volumes_Å3": {"Cd": 14.7, "H": 3.1, "C": 7.5, "O": 16.6}}, "ground_state": {"method": "r²SCAN+rVV10", "program": "our DFT code", "energy_above_hull_meV_per_atom": 127, "magnetic_order": "none"}, "notes_on_the_results": {"notes": ["The remaining notes are on the crystal's structure and ground state.", "Its volume ends 6% smaller than in the measured structure from which it began. The calculation leaves out thermal and zero-point expansion."]}, "run_times": {"this_property": ["Our DFT code, r²SCAN+rVV10 single point with Bader charges (34 atoms, 120 k-points): 26 s on 16 vCPUs (AMD EPYC)."]}}